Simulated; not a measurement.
{"formula": "Bi2Cu2ZrO4Se2", "space_group": "I4/mmm", "property": "band gap", "method": {"name": "HSE06, without phonons or spin–orbit coupling, but for the values that name the coupling", "program": "dft", "known_error": "In our tests on 56 compounds of Tl, Pb or Bi, HSE06 without spin–orbit coupling missed the measured gap by 0.5 eV on average, and was usually too wide."}, "notes": ["HSE06's band edges were sought on its k-mesh, at points where the ground state's bands lie at or near their edges, and where its own levels pointed to a narrower gap. So a place that symmetry doesn't fix is usually taken from those bands, and is only rough.", "The change that spin–orbit coupling makes to the gap is from HSE06 made self-consistent with it.", "In our tests on 16 gaps under 4 eV, HSE06 with the coupling was 0.2 eV narrower than measured on average, and it can be 1 eV narrower in an ionic crystal.", "Coordinates of k are in the reciprocal axes of the conventional cell.", "The remaining notes are on the crystal's structure and ground state.", "r²SCAN binds monovalent Cu in oxides too weakly against divalent Cu and the metal, by about 0.1 eV for each Cu atom in our test against measurement. So it makes Cu₂O unstable against CuO and Cu, though the real one is stable.", "The ground state's two gaps alone don't show whether spin–orbit coupling has inverted the bands."], "values": {"band_gap_eV": 1.15, "gap_type": "indirect", "valence_top_at": "near k = (0.18, 0.16, 1)", "conduction_bottom_at": "Γ", "least_direct_gap_eV": 1.49, "least_direct_gap_at": "Γ", "band_gap_with_spin_orbit_eV": 0.82, "least_direct_gap_with_spin_orbit_eV": 1.02}, "structure": {"cell": {"a": 3.771, "c": 23.832}, "sites": [["Bi", "4e", 0, 0, 0.3927], ["Cu", "4d", 0, 0.5, 0.25], ["Zr", "2a", 0, 0, 0], ["O", "8g", 0, 0.5, 0.0522], ["Se", "4e", 0, 0, 0.1815]], "relaxed_in": "r²SCAN", "starting_structure": "a calculated one from the Alexandria database"}, "ground_state": {"method": "r²SCAN", "program": "dft", "energy_above_hull_meV_per_atom": 52, "band_gap_eV": 0.6, "band_gap_with_spin_orbit_eV": 0.34, "magnetic_order": "none"}, "run_times": {"this_property": ["HSE06 single point with band energies (11 atoms, 147 k-points, bands at 4 k-points): 38 s on 16 vCPUs (Intel Xeon).", "HSE06+SOC single point with band energies (11 atoms, 147 k-points, bands at 2 k-points): 4.7 min on 32 vCPUs (Intel Xeon).", "Together these used 2.7 vCPU-hours."]}}